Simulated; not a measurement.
{"formula": "KScMo2O8", "space_group": "P-3m1", "property": "electronic permittivity and Born charges", "method": {"name": "HSE06 perturbation theory, with the ions held, on the structure from r²SCAN", "program": "dft", "known_error": "In our tests of HSE06 on 19 crystals without moments, the electronic permittivity was typically 2% from the measured one, and at worst 35% too low."}, "notes": ["The indices and the reflectance, at normal incidence, hold well below the gap and above the vibrations, and the polarisability is by Clausius and Mossotti's relation. A single permittivity is a mean over directions, and the single index and the reflectance follow from the mean electronic permittivity. The principal indices are listed lowest first, and the birefringence is their spread.", "Tensors have x along a and y in the plane of a and b, and a Born tensor is that of the atom at its site's listed position, with a row for each direction of the field. An element's sites are numbered in the structure's order.", "The structure's stability wasn't tested in HSE06.", "The remaining notes are on the crystal's structure and ground state.", "In a wide-gap oxide of Ti, V, Nb, Ta, Mo or W, the gap in r²SCAN is typically 0 to 15% below the measured edge of absorption, by our tests."], "values": {"electronic_permittivity": 2.97, "refractive_index": 1.72, "principal_refractive_indices": [1.683, 1.744, 1.744], "birefringence": 0.062, "reflectance_below_the_gap": 0.071, "electronic_polarisability_Å3_per_formula_unit": 19.7, "electronic_permittivity_tensor": [[3.04, 0, 0], [0, 3.04, 0], [0, 0, 2.83]], "born_charges_e": [{"site": "K", "mean": 1.22, "tensor": [[1.25, 0, 0], [0, 1.25, 0], [0, 0, 1.15]]}, {"site": "Sc", "mean": 5.23, "tensor": [[5.49, 0, 0], [0, 5.49, 0], [0, 0, 4.71]]}, {"site": "Mo", "mean": 4.22, "tensor": [[4.44, 0, 0], [0, 4.44, 0], [0, 0, 3.79]]}, {"site": "O1", "mean": -1.27, "tensor": [[-0.66, 0, 0], [0, -0.66, 0], [0, 0, -2.5]]}, {"site": "O2", "mean": -2.06, "tensor": [[-3.16, 1.35, 1.2], [1.35, -1.6, -0.69], [0.97, -0.56, -1.41]]}]}, "structure": {"cell": {"a": 5.793, "c": 7.171}, "sites": [["K", "1a", 0, 0, 0], ["Sc", "1b", 0, 0, 0.5], ["Mo", "2d", "1/3", "2/3", 0.2441], ["O", "2d", "1/3", "2/3", 0.0042], ["O", "6i", 0.1652, 0.8348, 0.3232]], "relaxed_in": "r²SCAN", "starting_structure": "a calculated one from the Materials Project"}, "ground_state": {"method": "r²SCAN", "program": "dft", "energy_above_hull_meV_per_atom": 0, "magnetic_order": "none"}, "run_times": {"this_property": ["HSE06 single point (12 atoms, 18 k-points): 11 s on 16 vCPUs (Intel Xeon).", "HSE06 DFPT permittivity and Born charges with their ground state (12 atoms, 18 k-points, further k-points of its own for the field's response): 29 s on 16 vCPUs (Intel Xeon).", "Together these used 11 vCPU-minutes."]}}